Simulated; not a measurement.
{"formula": "Li3Ce2MnS6", "space_group": "C2/m", "property": "orbital make-up of the electronic states", "method": {"name": "r²SCAN, with Löwdin's projections of the states", "program": "our DFT code", "known_error": "In our tests on 61 crystals, our DFT code and VASP agreed within 0.05 eV on a centre and 1 point on a share nine times in ten, but another choice of orbitals often changes a share by 10 to 60% of itself, and typically moves a centre by 0.1 eV, or by 0.3 for an early metal's d and 0.7 for a metal's p."}, "notes": ["Our DFT code projects the states on free atoms' orbitals, made orthogonal by Löwdin's method, and our own script averages over energy, so counts and shares are approximate.", "A shell's centre is the mean energy of the middle 80% of its filled states, over all its element's atoms, and its marks are the means around their 10% and 90% points. Its count includes its share of the bonds, so a formally empty shell has one too.", "Energies are from the Fermi level, and states are counted down to −12 eV, or −17 for Ce 5d and S 3p. A shell may have gaps between its marks, so its centre is a mean and needn't be a level. Weight in a distant band can pull a mark far out, and the centre too.", "Densities of states are of both spins, and are converged to about 5%, except beside narrow peaks and in dips. Those at the Fermi level are averaged over about 0.1 eV, so beside a steep edge they take in its tail.", "Most metals' empty p shells aren't projected on, so their neighbours' counts and shares take in part of that weight.", "The d shell of Ce is wide enough to take in part of the neighbours' states, so its weight in the filled states and at the Fermi level can be too high.", "These states are calculated without spin–orbit coupling, which would split Ce 4f.", "The remaining notes are on the crystal's structure and ground state.", "r²SCAN leaves the 4f electron of trivalent Ce at the Fermi level, which can make an insulator a metal. A partly filled 4f shell has several states in r²SCAN, and a calculation can end in one that is up to 0.1 eV per atom above the lowest.", "Without a U, r²SCAN can turn an insulating sulfide or selenide with moments into a metal, as r²SCAN did GaV₄S₈ in our tests, though most such metals had no gap in HSE06 either.", "r²SCAN can give a metal moments that are too large, or that the real one lacks, and can choose the wrong order."], "caution": "The crystal's structure or ground state is in some doubt; see the notes after the results.", "structure": {"cell": {"a": 6.769, "b": 11.734, "c": 6.546, "beta": 109.82}, "sites": [["Li", "2a", 0, 0, 0], ["Li", "4g", 0, 0.3434, 0], ["Ce", "4h", 0, 0.1676, 0.5], ["Mn", "2d", 0, 0.5, 0.5], ["S", "4i", 0.2605, 0, 0.7479], ["S", "8j", 0.2425, 0.3401, 0.7497]], "relaxed_in": "r²SCAN", "starting_structure": "a calculated one from the Alexandria database"}, "values": {"filled_shells": {"Ce 5d": {"electrons_per_atom": 2.0, "centre_eV": null, "lower_mark_eV": null, "upper_mark_eV": -2.1}, "Ce 4f": {"electrons_per_atom": 1.1, "centre_eV": -0.93, "lower_mark_eV": -2.6, "upper_mark_eV": 0.0}, "Mn 3d": {"electrons_per_atom": 5.3, "centre_eV": -3.09, "lower_mark_eV": -4.1, "upper_mark_eV": -1.2}, "S 3p": {"electrons_per_atom": 4.8, "centre_eV": -2.72, "lower_mark_eV": -4.1, "upper_mark_eV": -1.5}}, "states_at_the_fermi_level_per_eV_per_atom": 0.83, "mean_states_per_eV_per_atom_in_ranges_from_the_fermi_level": {"−1.5 to 0 eV": 0.21, "−0.3 to 0 eV": 0.27, "0 to 0.3 eV": 0.28, "0 to 1.5 eV": 1.34}, "shares_at_the_fermi_level_percent": {"Ce 4f": 99}, "states_at_the_fermi_level_per_eV_per_atom_of_its_element": {"Ce 5d": 0.008, "Ce 4f": 4.94, "Mn 3d": 0.01, "S 3p": 0.008}}, "ground_state": {"method": "r²SCAN", "program": "our DFT code", "energy_above_hull_meV_per_atom": 36, "magnetic_order": "ferromagnetic", "kind_of_order_is_decided_in_this_method": false}, "notes_on_the_results": {"notes": ["Part of Ce 5d lies far down, among the s bands, which pull its lower mark down to −12.4 eV, and can pull its centre too, which comes out at −4.34 eV, so neither is given as a value.", "Within 1.5 eV of the Fermi level the density of states, per eV and atom and averaged over about 0.1 eV, is highest (4.40) at +1.20 eV. It stays above half of that from +1.02 to +1.38 eV. Unaveraged, it is under 0.002, as in a gap or a very light band, from about +0.08 to +0.58 eV.", "The remaining notes are on the crystal's structure and ground state.", "The magnetic order is undecided, since an order that lay near or below parallel spins in rougher runs has no final run on this structure.", "The ground state's Fermi level lies less than 0.1 eV above a gap of about 0.4 eV, with 1 electron between them for every 12 atoms, and less than 0.1 eV below a gap of about 0.6 eV, with 1 hole between them for every 12 atoms."]}, "run_times": {"this_property": ["Our DFT code, r²SCAN single point with density of states (24 atoms, 144 k-points, 660-point k-mesh for the density of states, spin-polarised): 9.8 min on 16 vCPUs (Intel Xeon)."]}}